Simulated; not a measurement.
{"formula": "Fr2NaInBr6", "space_group": "Fm-3m", "property": "relaxed structure and formation energy", "method": {"name": "r²SCAN+rVV10", "program": "dft", "known_error": "On compounds with a large volume per atom in our tests, it missed measured formation enthalpies by 0.06 eV per atom and volumes by 1.7% on average."}, "notes": ["A learned potential took the relaxation's first steps, and DFT finished it. No distortion of lower symmetry was looked for, except any that an order of spins or orbitals brings, so the crystal may be unstable against one.", "The values with spin–orbit coupling rest on a further run, with no atom moved. All the others leave it out.", "The hull is built from a list of measured and predicted phases of these elements, in the same method. Most of those were relaxed by a learned potential and then loosely by DFT, which in a few left the potential's cell as it was.", "Our list of phases has no other structure of this formula, so none was compared.", "Nearly all the compounds of Fr from which the hull is built are copies of like elements' compounds, so a missing competing phase is likelier than usual.", "Francium has no stable isotope, so this crystal is radioactive.", "The gap of a halide in r²SCAN+rVV10 is typically 25 to 35% too narrow, by our tests.", "With spin–orbit coupling a gap in r²SCAN+rVV10 is usually too narrow, so it needn't be nearer the real one than the gap without."], "structure": {"cell": {"a": 11.105}, "sites": [["Fr", "8c", 0.25, 0.25, 0.25], ["Na", "4a", 0, 0, 0], ["In", "4b", 0.5, 0.5, 0.5], ["Br", "24e", 0.2588, 0, 0]], "relaxed_in": "r²SCAN+rVV10", "before_relaxation": {"source": "a guess, made by putting other elements into another crystal's structure, with its cell estimated from like compounds, by learned potentials and a fit to DFT's volumes", "space_group": "Fm-3m", "cell": {"a": 11.262}, "sites": [["Fr", "8c", 0.25, 0.25, 0.25], ["Na", "4a", 0, 0, 0], ["In", "4b", 0.5, 0.5, 0.5], ["Br", "24e", 0.2591, 0, 0]]}}, "values": {"formation_energy_eV_per_atom": -1.624, "energy_above_hull_meV_per_atom": 0, "band_gap_eV": 2.45, "gap_is_direct": true, "least_direct_gap_eV": 2.45, "density_g_per_cm3": 5.16, "volume_Å3_per_atom": 34.23, "magnetic_order": "none", "formation_energy_with_spin_orbit_eV_per_atom": -1.621, "band_gap_with_spin_orbit_eV": 2.35, "least_direct_gap_with_spin_orbit_eV": 2.35, "dimensions_of_bonding": 3, "is_polar": false, "nearest_neighbours_Å": {"In–Br": 2.68, "Na–Br": 2.87, "Fr–Br": 3.93}, "neighbours": {"Fr": "12 Br at 3.93 Å [FrBr₁₂ cuboctahedron]", "Na": "6 Br at 2.87 Å [NaBr₆ octahedron]", "In": "6 Br at 2.68 Å [InBr₆ octahedron]", "Br": "1 In at 2.68 Å, 1 Na at 2.87 Å and 4 Fr at 3.93 Å"}, "lowest_mixture_of_other_formulas": [{"formula": "Fr3In2Br9", "space_group": "R-3c", "share_of_atoms": 0.7, "formation_energy_eV_per_atom": -1.51, "structure_is_by_analogy": true}, {"formula": "NaBr", "space_group": "Fm-3m", "share_of_atoms": 0.2, "formation_energy_eV_per_atom": -1.8, "structure_is_from": "the Materials Project"}, {"formula": "FrBr", "space_group": "Pm-3m", "share_of_atoms": 0.1, "formation_energy_eV_per_atom": -1.992, "structure_is_by_analogy": true}], "energy_above_that_mixture_meV_per_atom": -8}, "notes_on_the_results": {"notes": ["Through its 6 Br, Na shares corners with 6 In. Through its 6 Br, In shares corners with 6 Na. That count leaves out Fr.", "The formation energy is relative to bcc Fr (a calculated form, as the solid has never been made), bcc Na, fcc In and solid Br₂.", "The relaxed crystal is itself among the listed phases, one built by analogy with a form of Cs₂NaInBr₆.", "No moments survive from a start with parallel spins.", "The band gap is direct, at Γ."]}, "run_times": {"relaxation_and_ground_state": ["The learned potential PET-MAD, first guess at the structure, which DFT may not use (10 atoms): 11 s on 4 vCPUs (AMD EPYC).", "r²SCAN+rVV10 single point, 3 runs (10 atoms): from 21 s (5×5×5 k-mesh) to 73 s (3×3×3 k-mesh, spin-polarised) on 4 vCPUs (Intel Xeon), summing to 2.0 min.", "r²SCAN+rVV10 relaxation (10 atoms, 3×3×3 k-mesh, 5 steps): 84 s on 4 vCPUs (Intel Xeon).", "r²SCAN+rVV10 single point with band energies, 2 runs (10 atoms, 3×3×3 k-mesh): 29 s (bands at 20 k-points) and 32 s (bands at 2 k-points) on 4 vCPUs (Intel Xeon).", "r²SCAN+rVV10+SOC single point with band energies, 2 runs (10 atoms, 16 k-points): 38 s (bands at 6 k-points) and 58 s (with a search for the band edges over many further k-points) on 16 vCPUs (Intel Xeon).", "Together these used 44 vCPU-minutes."]}}